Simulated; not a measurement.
{"series": "on amorphous SiO₂ with 4.1 OH per nm²: a precursor of Si binds at O–H and loses OMe as MeOH", "what_changes": "the rest of the precursor", "about": "These values are gathered from the members' own records, and the series may have further members that aren't given here. A pair of members is compared in the methods that have both. The methods disagree on it if two put it in opposite orders, each by more than any stated margin, and it's otherwise too close to tell if one is within that margin. Signs are counted likewise. A percentage is null where the mean size is within the margin. Agreement between methods doesn't show that they're right.", "quantities": [{"quantity": "the barrier from the lowest earlier minimum on the surface to the saddle, in eV", "methods_and_checks": ["Plane-wave PAW DFT on slabs in VASP 6.6.1, with no zero-point terms. A learned potential proposed the structures, r²SCAN+rVV10 converged them, and any other method is a single point on those. This sort of step missed our check against measurements. Against 4 measured apparent activation energies, of silanes with silica's OH and of water with Al–CH₃, with zero-point terms added, r²SCAN+rVV10 was off by 0.27 eV on average (31% of their mean size), and too low in 2. On the same structures the error was 0.26 eV (30%) in HSE06-D3(BJ), 0.28 eV (33%) in rev-vdW-DF2, 0.48 eV (56%) in RPBE. Of 5 differences over 0.3 eV between those cases, r²SCAN+rVV10 had the right sign in 3, and was off by 0.45 eV (55%) on average. One reference was measured in supercritical CO₂, and one is our slope through two measured rates. No barrier of a metal precursor, or on a nitride, was checked. As a rough test of energies, one molecule's ligand exchanges in r²SCAN+rVV10 released this share of a whole cycle's measured heat, which includes the film's condensation: 72% for Al₂O₃. These checks, and any counts of repeated searches, are from calculations in our DFT code, another code. On our DFT code's structures for 81 cases, VASP's barriers and energies differed from that code's by a mean 0.016 eV in r²SCAN+rVV10 (1.4% of their mean size), by 0.009 eV or less in HSE06-D3(BJ) and RPBE (under 1%), and by 0.031 eV in rev-vdW-DF2 (3%). In the 38 quickest of 64 cases that were repeated whole, r²SCAN+rVV10's values differed by a median 0.013 eV (1%). But three of those searches ended with another path or site, and had values up to fourfold, or 1.5 eV, apart. RPBE has no dispersion term, so can put a state that dispersion binds, as it does a large adsorbed molecule, far too high. The methods' agreement is therefore also counted without it. A value “on a cluster” is a hybrid's on the slab, corrected to the named method on a cluster that is cut from it, and so isn't independent of that hybrid's."], "members": [{"member": "SiMe(OMe)₃", "note": "It lies at whichever site of one amorphous patch its own search chose, so a difference from another member can be that of their sites.", "r²SCAN+rVV10": 1.28, "CCSD(T) on a cluster": 1.43, "HSE06-D3(BJ)": 1.35, "rev-vdW-DF2": 1.21, "RPBE": 1.03, "ωB97M-V on a cluster": 1.37}, {"member": "SiMe₂(OMe)₂", "note": "It lies at whichever site of one amorphous patch its own search chose, so a difference from another member can be that of their sites.", "r²SCAN+rVV10": 1.5, "CCSD(T) on a cluster": 1.61, "HSE06-D3(BJ)": 1.6, "rev-vdW-DF2": 1.47, "RPBE": 1.27, "ωB97M-V on a cluster": 1.54}], "agreement": {"margin": 0.03, "all methods but CCSD(T) on a cluster and RPBE and ωB97M-V on a cluster": {"on_each_member's_sign": {"agree": 2, "disagree": 0}, "on_each_pair's_order": {"agree": 1, "disagree": 0}}, "all methods": {"on_each_member's_sign": {"agree": 2, "disagree": 0}, "on_each_pair's_order": {"agree": 1, "disagree": 0}}, "HSE06-D3(BJ) against r²SCAN+rVV10": {"on_each_member's_sign": {"agree": 2, "disagree": 0}, "on_each_pair's_order": {"agree": 1, "disagree": 0}, "mean_difference": 0.085, "mean_absolute_difference_as_percent_of_the_mean_size": 6.1, "mean_absolute_difference_in_changes_between_members_as_percent_of_their_mean_size": 13.6}, "rev-vdW-DF2 against r²SCAN+rVV10": {"on_each_member's_sign": {"agree": 2, "disagree": 0}, "on_each_pair's_order": {"agree": 1, "disagree": 0}, "mean_difference": -0.05, "mean_absolute_difference_as_percent_of_the_mean_size": 3.6, "mean_absolute_difference_in_changes_between_members_as_percent_of_their_mean_size": 18.2}, "CCSD(T) on a cluster against r²SCAN+rVV10": {"on_each_member's_sign": {"agree": 2, "disagree": 0}, "on_each_pair's_order": {"agree": 1, "disagree": 0}, "mean_difference": 0.13, "mean_absolute_difference_as_percent_of_the_mean_size": 9.4, "mean_absolute_difference_in_changes_between_members_as_percent_of_their_mean_size": 18.2}, "RPBE against r²SCAN+rVV10": {"on_each_member's_sign": {"agree": 2, "disagree": 0}, "on_each_pair's_order": {"agree": 1, "disagree": 0}, "mean_difference": -0.24, "mean_absolute_difference_as_percent_of_the_mean_size": 17.3, "mean_absolute_difference_in_changes_between_members_as_percent_of_their_mean_size": 9.1}, "ωB97M-V on a cluster against r²SCAN+rVV10": {"on_each_member's_sign": {"agree": 2, "disagree": 0}, "on_each_pair's_order": {"agree": 1, "disagree": 0}, "mean_difference": 0.065, "mean_absolute_difference_as_percent_of_the_mean_size": 4.7, "mean_absolute_difference_in_changes_between_members_as_percent_of_their_mean_size": 22.7}}}, {"quantity": "the largest rise on the whole way from the reactants to the products, any desorption included, in eV", "methods_and_checks": ["Plane-wave PAW DFT on slabs in VASP 6.6.1, with no zero-point terms. A learned potential proposed the structures, r²SCAN+rVV10 converged them, and any other method is a single point on those. This sort of step missed our check against measurements. Against 4 measured apparent activation energies, of silanes with silica's OH and of water with Al–CH₃, with zero-point terms added, r²SCAN+rVV10 was off by 0.27 eV on average (31% of their mean size), and too low in 2. On the same structures the error was 0.26 eV (30%) in HSE06-D3(BJ), 0.28 eV (33%) in rev-vdW-DF2, 0.48 eV (56%) in RPBE. Of 5 differences over 0.3 eV between those cases, r²SCAN+rVV10 had the right sign in 3, and was off by 0.45 eV (55%) on average. One reference was measured in supercritical CO₂, and one is our slope through two measured rates. No barrier of a metal precursor, or on a nitride, was checked. As a rough test of energies, one molecule's ligand exchanges in r²SCAN+rVV10 released this share of a whole cycle's measured heat, which includes the film's condensation: 72% for Al₂O₃. These checks, and any counts of repeated searches, are from calculations in our DFT code, another code. On our DFT code's structures for 81 cases, VASP's barriers and energies differed from that code's by a mean 0.016 eV in r²SCAN+rVV10 (1.4% of their mean size), by 0.009 eV or less in HSE06-D3(BJ) and RPBE (under 1%), and by 0.031 eV in rev-vdW-DF2 (3%). In the 38 quickest of 64 cases that were repeated whole, r²SCAN+rVV10's values differed by a median 0.013 eV (1%). But three of those searches ended with another path or site, and had values up to fourfold, or 1.5 eV, apart. RPBE has no dispersion term, so can put a state that dispersion binds, as it does a large adsorbed molecule, far too high. The methods' agreement is therefore also counted without it. A value “on a cluster” is a hybrid's on the slab, corrected to the named method on a cluster that is cut from it, and so isn't independent of that hybrid's."], "members": [{"member": "SiMe(OMe)₃", "note": "It lies at whichever site of one amorphous patch its own search chose, so a difference from another member can be that of their sites.", "r²SCAN+rVV10": 1.28, "CCSD(T) on a cluster": 1.43, "HSE06-D3(BJ)": 1.35, "rev-vdW-DF2": 1.21, "RPBE": 1.16, "ωB97M-V on a cluster": 1.37}, {"member": "SiMe₂(OMe)₂", "note": "It lies at whichever site of one amorphous patch its own search chose, so a difference from another member can be that of their sites.", "r²SCAN+rVV10": 1.5, "CCSD(T) on a cluster": 1.61, "HSE06-D3(BJ)": 1.6, "rev-vdW-DF2": 1.47, "RPBE": 1.41, "ωB97M-V on a cluster": 1.54}], "agreement": {"margin": 0.03, "all methods but CCSD(T) on a cluster and RPBE and ωB97M-V on a cluster": {"on_each_member's_sign": {"agree": 2, "disagree": 0}, "on_each_pair's_order": {"agree": 1, "disagree": 0}}, "all methods": {"on_each_member's_sign": {"agree": 2, "disagree": 0}, "on_each_pair's_order": {"agree": 1, "disagree": 0}}, "HSE06-D3(BJ) against r²SCAN+rVV10": {"on_each_member's_sign": {"agree": 2, "disagree": 0}, "on_each_pair's_order": {"agree": 1, "disagree": 0}, "mean_difference": 0.085, "mean_absolute_difference_as_percent_of_the_mean_size": 6.1, "mean_absolute_difference_in_changes_between_members_as_percent_of_their_mean_size": 13.6}, "rev-vdW-DF2 against r²SCAN+rVV10": {"on_each_member's_sign": {"agree": 2, "disagree": 0}, "on_each_pair's_order": {"agree": 1, "disagree": 0}, "mean_difference": -0.05, "mean_absolute_difference_as_percent_of_the_mean_size": 3.6, "mean_absolute_difference_in_changes_between_members_as_percent_of_their_mean_size": 18.2}, "CCSD(T) on a cluster against r²SCAN+rVV10": {"on_each_member's_sign": {"agree": 2, "disagree": 0}, "on_each_pair's_order": {"agree": 1, "disagree": 0}, "mean_difference": 0.13, "mean_absolute_difference_as_percent_of_the_mean_size": 9.4, "mean_absolute_difference_in_changes_between_members_as_percent_of_their_mean_size": 18.2}, "RPBE against r²SCAN+rVV10": {"on_each_member's_sign": {"agree": 2, "disagree": 0}, "on_each_pair's_order": {"agree": 1, "disagree": 0}, "mean_difference": -0.105, "mean_absolute_difference_as_percent_of_the_mean_size": 7.6, "mean_absolute_difference_in_changes_between_members_as_percent_of_their_mean_size": 13.6}, "ωB97M-V on a cluster against r²SCAN+rVV10": {"on_each_member's_sign": {"agree": 2, "disagree": 0}, "on_each_pair's_order": {"agree": 1, "disagree": 0}, "mean_difference": 0.065, "mean_absolute_difference_as_percent_of_the_mean_size": 4.7, "mean_absolute_difference_in_changes_between_members_as_percent_of_their_mean_size": 22.7}}}, {"quantity": "the saddle's energy from the gas, in eV", "methods_and_checks": ["Plane-wave PAW DFT on slabs in VASP 6.6.1, with no zero-point terms. A learned potential proposed the structures, r²SCAN+rVV10 converged them, and any other method is a single point on those. This sort of step missed our check against measurements. Against 4 measured apparent activation energies, of silanes with silica's OH and of water with Al–CH₃, with zero-point terms added, r²SCAN+rVV10 was off by 0.27 eV on average (31% of their mean size), and too low in 2. On the same structures the error was 0.26 eV (30%) in HSE06-D3(BJ), 0.28 eV (33%) in rev-vdW-DF2, 0.48 eV (56%) in RPBE. Of 5 differences over 0.3 eV between those cases, r²SCAN+rVV10 had the right sign in 3, and was off by 0.45 eV (55%) on average. One reference was measured in supercritical CO₂, and one is our slope through two measured rates. No barrier of a metal precursor, or on a nitride, was checked. As a rough test of energies, one molecule's ligand exchanges in r²SCAN+rVV10 released this share of a whole cycle's measured heat, which includes the film's condensation: 72% for Al₂O₃. These checks, and any counts of repeated searches, are from calculations in our DFT code, another code. On our DFT code's structures for 81 cases, VASP's barriers and energies differed from that code's by a mean 0.016 eV in r²SCAN+rVV10 (1.4% of their mean size), by 0.009 eV or less in HSE06-D3(BJ) and RPBE (under 1%), and by 0.031 eV in rev-vdW-DF2 (3%). In the 38 quickest of 64 cases that were repeated whole, r²SCAN+rVV10's values differed by a median 0.013 eV (1%). But three of those searches ended with another path or site, and had values up to fourfold, or 1.5 eV, apart. RPBE has no dispersion term, so can put a state that dispersion binds, as it does a large adsorbed molecule, far too high. The methods' agreement is therefore also counted without it. A value “on a cluster” is a hybrid's on the slab, corrected to the named method on a cluster that is cut from it, and so isn't independent of that hybrid's."], "members": [{"member": "SiMe(OMe)₃", "note": "It lies at whichever site of one amorphous patch its own search chose, so a difference from another member can be that of their sites.", "r²SCAN+rVV10": 0.02, "CCSD(T) on a cluster": 0.1, "HSE06-D3(BJ)": 0.03, "rev-vdW-DF2": -0.02, "RPBE": 1.16, "ωB97M-V on a cluster": 0.04}, {"member": "SiMe₂(OMe)₂", "note": "It lies at whichever site of one amorphous patch its own search chose, so a difference from another member can be that of their sites.", "r²SCAN+rVV10": 0.26, "CCSD(T) on a cluster": 0.33, "HSE06-D3(BJ)": 0.29, "rev-vdW-DF2": 0.25, "RPBE": 1.41, "ωB97M-V on a cluster": 0.25}], "agreement": {"margin": 0.03, "all methods but CCSD(T) on a cluster and RPBE and ωB97M-V on a cluster": {"on_each_member's_sign": {"agree": 1, "disagree": 0, "too_close_to_tell": 1}, "on_each_pair's_order": {"agree": 1, "disagree": 0}}, "all methods": {"on_each_member's_sign": {"agree": 1, "disagree": 0, "too_close_to_tell": 1}, "on_each_pair's_order": {"agree": 1, "disagree": 0}}, "HSE06-D3(BJ) against r²SCAN+rVV10": {"on_each_member's_sign": {"agree": 1, "disagree": 0, "too_close_to_tell": 1}, "on_each_pair's_order": {"agree": 1, "disagree": 0}, "mean_difference": 0.02, "mean_absolute_difference_as_percent_of_the_mean_size": 14.3, "mean_absolute_difference_in_changes_between_members_as_percent_of_their_mean_size": 8.3}, "rev-vdW-DF2 against r²SCAN+rVV10": {"on_each_member's_sign": {"agree": 1, "disagree": 0, "too_close_to_tell": 1}, "on_each_pair's_order": {"agree": 1, "disagree": 0}, "mean_difference": -0.025, "mean_absolute_difference_as_percent_of_the_mean_size": 17.9, "mean_absolute_difference_in_changes_between_members_as_percent_of_their_mean_size": 12.5}, "CCSD(T) on a cluster against r²SCAN+rVV10": {"on_each_member's_sign": {"agree": 1, "disagree": 0, "too_close_to_tell": 1}, "on_each_pair's_order": {"agree": 1, "disagree": 0}, "mean_difference": 0.075, "mean_absolute_difference_as_percent_of_the_mean_size": 53.6, "mean_absolute_difference_in_changes_between_members_as_percent_of_their_mean_size": 4.2}, "RPBE against r²SCAN+rVV10": {"on_each_member's_sign": {"agree": 1, "disagree": 0, "too_close_to_tell": 1}, "on_each_pair's_order": {"agree": 1, "disagree": 0}, "mean_difference": 1.15, "mean_absolute_difference_as_percent_of_the_mean_size": 817.9, "mean_absolute_difference_in_changes_between_members_as_percent_of_their_mean_size": 4.2}, "ωB97M-V on a cluster against r²SCAN+rVV10": {"on_each_member's_sign": {"agree": 1, "disagree": 0, "too_close_to_tell": 1}, "on_each_pair's_order": {"agree": 1, "disagree": 0}, "mean_difference": 0.005, "mean_absolute_difference_as_percent_of_the_mean_size": 10.7, "mean_absolute_difference_in_changes_between_members_as_percent_of_their_mean_size": 12.5}}}, {"quantity": "the adsorption energy, in eV", "methods_and_checks": ["Plane-wave PAW DFT on slabs in VASP 6.6.1, with no zero-point terms. A learned potential proposed the structures, r²SCAN+rVV10 converged them, and any other method is a single point on those. This sort of step missed our check against measurements. Against 4 measured apparent activation energies, of silanes with silica's OH and of water with Al–CH₃, with zero-point terms added, r²SCAN+rVV10 was off by 0.27 eV on average (31% of their mean size), and too low in 2. On the same structures the error was 0.26 eV (30%) in HSE06-D3(BJ), 0.28 eV (33%) in rev-vdW-DF2, 0.48 eV (56%) in RPBE. Of 5 differences over 0.3 eV between those cases, r²SCAN+rVV10 had the right sign in 3, and was off by 0.45 eV (55%) on average. One reference was measured in supercritical CO₂, and one is our slope through two measured rates. No barrier of a metal precursor, or on a nitride, was checked. As a rough test of energies, one molecule's ligand exchanges in r²SCAN+rVV10 released this share of a whole cycle's measured heat, which includes the film's condensation: 72% for Al₂O₃. These checks, and any counts of repeated searches, are from calculations in our DFT code, another code. On our DFT code's structures for 81 cases, VASP's barriers and energies differed from that code's by a mean 0.016 eV in r²SCAN+rVV10 (1.4% of their mean size), by 0.009 eV or less in HSE06-D3(BJ) and RPBE (under 1%), and by 0.031 eV in rev-vdW-DF2 (3%). In the 38 quickest of 64 cases that were repeated whole, r²SCAN+rVV10's values differed by a median 0.013 eV (1%). But three of those searches ended with another path or site, and had values up to fourfold, or 1.5 eV, apart. RPBE has no dispersion term, so can put a state that dispersion binds, as it does a large adsorbed molecule, far too high. The methods' agreement is therefore also counted without it. A value “on a cluster” is a hybrid's on the slab, corrected to the named method on a cluster that is cut from it, and so isn't independent of that hybrid's."], "members": [{"member": "SiMe(OMe)₃", "note": "It lies at whichever site of one amorphous patch its own search chose, so a difference from another member can be that of their sites.", "r²SCAN+rVV10": -1.26, "CCSD(T) on a cluster": -1.33, "HSE06-D3(BJ)": -1.32, "rev-vdW-DF2": -1.22, "RPBE": 0.13, "ωB97M-V on a cluster": -1.33}, {"member": "SiMe₂(OMe)₂", "note": "It lies at whichever site of one amorphous patch its own search chose, so a difference from another member can be that of their sites.", "r²SCAN+rVV10": -1.25, "CCSD(T) on a cluster": -1.29, "HSE06-D3(BJ)": -1.3, "rev-vdW-DF2": -1.22, "RPBE": 0.14, "ωB97M-V on a cluster": -1.29}], "agreement": {"margin": 0.03, "all methods but CCSD(T) on a cluster and RPBE and ωB97M-V on a cluster": {"on_each_member's_sign": {"agree": 2, "disagree": 0}, "on_each_pair's_order": {"agree": 0, "disagree": 0, "too_close_to_tell": 1}}, "all methods": {"on_each_member's_sign": {"agree": 0, "disagree": 2}, "on_each_pair's_order": {"agree": 0, "disagree": 0, "too_close_to_tell": 1}}, "HSE06-D3(BJ) against r²SCAN+rVV10": {"on_each_member's_sign": {"agree": 2, "disagree": 0}, "on_each_pair's_order": {"agree": 0, "disagree": 0, "too_close_to_tell": 1}, "mean_difference": -0.055, "mean_absolute_difference_as_percent_of_the_mean_size": 4.4, "mean_absolute_difference_in_changes_between_members_as_percent_of_their_mean_size": null}, "rev-vdW-DF2 against r²SCAN+rVV10": {"on_each_member's_sign": {"agree": 2, "disagree": 0}, "on_each_pair's_order": {"agree": 0, "disagree": 0, "too_close_to_tell": 1}, "mean_difference": 0.035, "mean_absolute_difference_as_percent_of_the_mean_size": 2.8, "mean_absolute_difference_in_changes_between_members_as_percent_of_their_mean_size": null}, "CCSD(T) on a cluster against r²SCAN+rVV10": {"on_each_member's_sign": {"agree": 2, "disagree": 0}, "on_each_pair's_order": {"agree": 0, "disagree": 0, "too_close_to_tell": 1}, "mean_difference": -0.055, "mean_absolute_difference_as_percent_of_the_mean_size": 4.4, "mean_absolute_difference_in_changes_between_members_as_percent_of_their_mean_size": null}, "RPBE against r²SCAN+rVV10": {"on_each_member's_sign": {"agree": 0, "disagree": 2}, "on_each_pair's_order": {"agree": 0, "disagree": 0, "too_close_to_tell": 1}, "mean_difference": 1.39, "mean_absolute_difference_as_percent_of_the_mean_size": 110.8, "mean_absolute_difference_in_changes_between_members_as_percent_of_their_mean_size": null}, "ωB97M-V on a cluster against r²SCAN+rVV10": {"on_each_member's_sign": {"agree": 2, "disagree": 0}, "on_each_pair's_order": {"agree": 0, "disagree": 0, "too_close_to_tell": 1}, "mean_difference": -0.055, "mean_absolute_difference_as_percent_of_the_mean_size": 4.4, "mean_absolute_difference_in_changes_between_members_as_percent_of_their_mean_size": null}}}, {"quantity": "the reaction energy, in eV", "methods_and_checks": ["Plane-wave PAW DFT on slabs in VASP 6.6.1, with no zero-point terms. A learned potential proposed the structures, r²SCAN+rVV10 converged them, and any other method is a single point on those. This sort of step missed our check against measurements. Against 4 measured apparent activation energies, of silanes with silica's OH and of water with Al–CH₃, with zero-point terms added, r²SCAN+rVV10 was off by 0.27 eV on average (31% of their mean size), and too low in 2. On the same structures the error was 0.26 eV (30%) in HSE06-D3(BJ), 0.28 eV (33%) in rev-vdW-DF2, 0.48 eV (56%) in RPBE. Of 5 differences over 0.3 eV between those cases, r²SCAN+rVV10 had the right sign in 3, and was off by 0.45 eV (55%) on average. One reference was measured in supercritical CO₂, and one is our slope through two measured rates. No barrier of a metal precursor, or on a nitride, was checked. As a rough test of energies, one molecule's ligand exchanges in r²SCAN+rVV10 released this share of a whole cycle's measured heat, which includes the film's condensation: 72% for Al₂O₃. These checks, and any counts of repeated searches, are from calculations in our DFT code, another code. On our DFT code's structures for 81 cases, VASP's barriers and energies differed from that code's by a mean 0.016 eV in r²SCAN+rVV10 (1.4% of their mean size), by 0.009 eV or less in HSE06-D3(BJ) and RPBE (under 1%), and by 0.031 eV in rev-vdW-DF2 (3%). In the 38 quickest of 64 cases that were repeated whole, r²SCAN+rVV10's values differed by a median 0.013 eV (1%). But three of those searches ended with another path or site, and had values up to fourfold, or 1.5 eV, apart. RPBE has no dispersion term, so can put a state that dispersion binds, as it does a large adsorbed molecule, far too high. The methods' agreement is therefore also counted without it. A value “on a cluster” is a hybrid's on the slab, corrected to the named method on a cluster that is cut from it, and so isn't independent of that hybrid's."], "members": [{"member": "SiMe(OMe)₃", "note": "It lies at whichever site of one amorphous patch its own search chose, so a difference from another member can be that of their sites.", "r²SCAN+rVV10": -0.9, "HSE06-D3(BJ)": -1.01, "rev-vdW-DF2": -0.89, "RPBE": -0.28}, {"member": "SiMe₂(OMe)₂", "note": "It lies at whichever site of one amorphous patch its own search chose, so a difference from another member can be that of their sites.", "r²SCAN+rVV10": -0.85, "HSE06-D3(BJ)": -0.95, "rev-vdW-DF2": -0.84, "RPBE": -0.32}], "agreement": {"margin": 0.03, "all methods but RPBE": {"on_each_member's_sign": {"agree": 2, "disagree": 0}, "on_each_pair's_order": {"agree": 1, "disagree": 0}}, "all methods": {"on_each_member's_sign": {"agree": 2, "disagree": 0}, "on_each_pair's_order": {"agree": 0, "disagree": 1}}, "HSE06-D3(BJ) against r²SCAN+rVV10": {"on_each_member's_sign": {"agree": 2, "disagree": 0}, "on_each_pair's_order": {"agree": 1, "disagree": 0}, "mean_difference": -0.105, "mean_absolute_difference_as_percent_of_the_mean_size": 12.0, "mean_absolute_difference_in_changes_between_members_as_percent_of_their_mean_size": 20.0}, "rev-vdW-DF2 against r²SCAN+rVV10": {"on_each_member's_sign": {"agree": 2, "disagree": 0}, "on_each_pair's_order": {"agree": 1, "disagree": 0}, "mean_difference": 0.01, "mean_absolute_difference_as_percent_of_the_mean_size": 1.1, "mean_absolute_difference_in_changes_between_members_as_percent_of_their_mean_size": 0.0}, "RPBE against r²SCAN+rVV10": {"on_each_member's_sign": {"agree": 2, "disagree": 0}, "on_each_pair's_order": {"agree": 0, "disagree": 1}, "mean_difference": 0.575, "mean_absolute_difference_as_percent_of_the_mean_size": 65.7, "mean_absolute_difference_in_changes_between_members_as_percent_of_their_mean_size": 180.0}}}]}